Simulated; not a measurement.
{"formula": "NbF5", "space_group": "Pnma", "property": "spin–orbit splittings at the band edges", "method": {"name": "r²SCAN with spin–orbit coupling", "program": "dft", "known_error": "In our tests on 11 semiconductors with no atom heavier than tellurium, r²SCAN's split-off energies were typically 5% under the measured ones (in Carrier and Wei, arXiv:cond-mat/0403409), while its gaps are usually too narrow, and its spin splittings have had only one test against measurement (Sakano et al., arXiv:1205.3005)."}, "notes": ["The bands, and so the gap, were made self-consistent with spin–orbit coupling, with no atom moved.", "The crystal has an inversion, which with time reversal keeps every level twofold, so no band's spins are split.", "Coordinates of k are in the reciprocal axes of the conventional cell.", "The remaining notes are on the crystal's structure and ground state.", "The gap of a halide in r²SCAN+rVV10 is typically 25 to 35% too narrow, by our tests."], "values": {"r²SCAN_gap_without_the_coupling_eV": 5.52, "r²SCAN_gap_with_the_coupling_eV": 5.52, "valence_top_at": "zone-boundary point k = (0, 0.5, 0.5)", "conduction_bottom_at": "near k = (0.08, 0, 0.5)", "valence_spin_splitting_meV": 0, "valence_spin_splitting_coefficient_α_eV_Å": 0, "conduction_spin_splitting_meV": 0, "conduction_spin_splitting_coefficient_α_eV_Å": 0}, "structure": {"cell": {"a": 13.344, "b": 5.642, "c": 4.813}, "sites": [["Nb", "4c", 0.0946, 0.25, 0.1783], ["F", "4a", 0, 0, 0], ["F", "4c", 0.1461, 0.25, 0.8189], ["F", "4c", 0.4927, 0.25, 0.0578], ["F", "8d", 0.1718, 0.0064, 0.3082]], "relaxed_in": "r²SCAN+rVV10", "starting_structure": "a guess, made by putting other elements into another crystal's structure, and relaxing or resizing it with learned potentials"}, "ground_state": {"method": "r²SCAN+rVV10", "program": "dft", "energy_above_hull_meV_per_atom": 14, "magnetic_order": "none"}, "notes_on_the_results": {"notes": ["Without the coupling, neither edge is a threefold level that lies clear of the other bands, so no split-off energy is given.", "The remaining notes are on the crystal's structure and ground state.", "The crystal's relaxation began in space group P2_12_12_1 with 24 atoms in the primitive cell, and ended within 0.03 Å of the higher symmetry of space group Pnma.", "Started from a learned potential's guess instead, DFT relaxes the crystal into another form, with space group P2_12_12_1 and 13.76 Å³ per atom, which is 3 meV per atom lower.", "The crystal lies 14 meV per atom above another structure of this formula, one from the Materials Project in space group C2/m."]}, "run_times": {"this_property": ["r²SCAN single point (24 atoms, 24 k-points): 19 s on 4 vCPUs (AMD EPYC).", "r²SCAN single point (24 atoms, 120 k-points): 12 s on 16 vCPUs (AMD EPYC).", "r²SCAN single point with band energies, 2 runs (24 atoms, 24 k-points): 11 s (bands at 33 k-points) and 19 s (bands at 77 k-points) on 16 vCPUs (AMD EPYC).", "r²SCAN+SOC single point with band energies (24 atoms, 24 k-points, with a search for the band edges over many further k-points): 24 s on 16 vCPUs (AMD EPYC).", "Together these used 19 vCPU-minutes."]}}